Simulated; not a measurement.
{"formula": "Sr2CaTe3", "space_group": "P-3m1", "property": "refractive index and optical absorption", "method": {"name": "r²SCAN+rVV10 by independent particles, moved to HSE06's gap, without excitons, local fields, phonons or spin–orbit coupling", "program": "dft", "known_error": "In our tests on 54 crystals with direct gaps over 1.2 eV, it missed the refractive index measured below the gap by 3% on average, while Abbe numbers were about a quarter too high, and absorption near the edge was often only half the measured."}, "notes": ["The onsets share the error of HSE06's gap. In our tests on 150 semiconductors to which it gave 1 to 4 eV, HSE06 missed the measured gap by 0.3 eV on average, and was up to about 1 eV too narrow in ionic ones.", "The remaining notes are on the crystal's structure and ground state.", "The gap in r²SCAN+rVV10 is typically 20 to 30% too narrow, by our tests.", "With spin–orbit coupling a gap in r²SCAN+rVV10 is usually too narrow, so it needn't be nearer the real one than the gap without."], "caution": "Some of these results are doubtful; see the notes after them.", "structure": {"cell": {"a": 4.637, "c": 11.369}, "sites": [["Sr", "2d", "1/3", "2/3", 0.3283], ["Ca", "1a", 0, 0, 0], ["Te", "1b", 0, 0, 0.5], ["Te", "2d", "1/3", "2/3", 0.8442]], "relaxed_in": "r²SCAN+rVV10", "starting_structure": "a calculated one from the Open Quantum Materials Database"}, "values": {"refractive_index_at_long_wavelengths": 2.35, "electronic_permittivity": 5.54, "refractive_index_at_589_nm": 2.52, "birefringence_at_long_wavelengths": 0.002, "birefringence_at_589_nm": 0.003, "abbe_number": null, "onset_of_direct_absorption_at_1_per_μm_eV": 3.31, "onset_above_band_gap_eV": 0.94, "onset_of_direct_absorption_at_10_per_μm_eV": 3.4, "direct_absorption_at_589_nm_per_μm": 0, "efficiency_of_an_ideal_solar_cell_0.5_μm_thick_by_direct_absorption_percent": 1.5}, "ground_state": {"method": "r²SCAN+rVV10", "program": "dft", "energy_above_hull_meV_per_atom": 6, "magnetic_order": "none"}, "notes_on_the_results": {"notes": ["Every transition is moved up by 0.44 eV, which makes the least direct gap 3.31 eV, as in HSE06. The band gap in HSE06 is 2.37 eV, and without phonons nothing is absorbed between the two.", "The transition across r²SCAN+rVV10's least direct gap, at M, is allowed: its Kane energy 2|p|²/m is 4.79 eV, as a mean over polarisations (4.7 across c and 5.1 along c). That is summed over the 2 transitions within about 0.03 eV of the lowest.", "Up to 10 eV, the mean ε₂, smoothed, has a peak of 9.7 at 5.9 eV.", "The mean index rises by 0.1478 from 656 to 486 nm, for an Abbe number of 10.3, which doesn't count, since with phonons the crystal would absorb some of that light across its indirect gap.", "Sunlight (AM1.5G) offers 7.9 mA/cm² above the band gap of 2.37 eV, of which a film 500 nm thick on a mirror, with no reflection at its front, absorbs 0.8 by direct transitions. With only the radiative loss of a perfect absorber with that gap, a film's efficiency would be 1.5%. With so indirect a gap a real film also absorbs with a phonon's help, as silicon does, and could be far more efficient.", "Spin–orbit coupling, which is left out, narrows the least direct gap by 0.25 eV, and may move the onsets by as much. A solar cell's efficiency could be far from this one."]}, "run_times": {"this_property": ["HSE06 single point with band energies (6 atoms, 50 k-points, bands at 1 k-point): 15 s on 16 vCPUs (AMD EPYC).", "r²SCAN+rVV10 single point with independent-particle optics, 2 runs (6 atoms, 72 k-points): 15 s (1 k-point for the optics, 31 empty bands) and 4.6 min (52 empty bands) on 4 vCPUs (AMD EPYC).", "Together these used 23 vCPU-minutes."]}}